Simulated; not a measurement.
{"property": "migration barrier of a dopant or an impurity", "host": "TiC", "host_structure": "rock-salt", "guest": "Au", "defect": "Au on a site of Ti, paired with a vacancy of Ti", "definition": "The highest point of the lowest path that was found on which the guest can travel without end in at least one direction, counted from the defect's lowest form (a form is a relaxed local minimum). As for diffusion in equilibrium, the path needn't pass through that form, though a guest that starts there has to get out of it first. In r²SCAN that form isn't the plain pair here, but the same atoms rearranged: Au on a site of Ti, with a site of C empty 2.2 Å from its own, and a host atom on another element's site. Only paths on which the vacancy stays within 4.4 Å of the guest's site count, so the path has any way that the vacancy needs round the guest as well as their exchange. At most one host atom may be on a site of another element, and it has to stay near the guest. It leaves out the energy to form the vacancy.", "method": "Plane-wave PAW DFT in our DFT code, on the host's r²SCAN lattice, with the supercell fixed and all atoms free. Forms were relaxed from many starts and joined by climbing-image elastic bands, in r²SCAN at 420 eV, in 128 sites with 2×2×2 k-points. In all it took 72 relaxations and 73 bands in r²SCAN. r²SCAN's barrier is from single points on the deciding structures, at 520 eV with 4×4×4 k-points. It has no spin polarisation. There is no zero-point, thermal, spin–orbit or added dispersion term.", "known_errors": "r²SCAN missed 10 measured activation energies of solutes in Cu and Al by 0.23 eV on average (at worst 0.56 too low). No other host was checked. The search can miss a lower form or path. A second one, with other random starts and twice the effort, moved 3 of 97 barriers by over 0.1 eV. VASP, on the same structures, came within 0.02 eV of 18 r²SCAN barriers of closed-shell defects in hosts with a gap, on average, and 0.11 at worst.", "doubts": ["The C atoms round a vacancy of Ti can bond to each other in many ways, of which a search meets only some. A missed form would make this barrier too low, and a missed path too high. Going by like guests in r²SCAN, those errors could reach about 1 and 2 eV.", "Some of these results are doubtful; see the notes after them."], "migration_barrier_eV": {"r2SCAN": 6.4}, "r2SCAN_barrier_is_for_travel": "in all three dimensions", "directions": {"about": "These are r²SCAN's as relaxed, and those by extent count from form A. Directions and planes are in the conventional cell, and stand for their equivalents, which together may span more dimensions than one path does. All but the lowest had a lighter search, and so are upper bounds.", "r2SCAN_barriers_by_extent_of_travel_eV": {"in all three dimensions": 6.4}}, "path": {"about": "Structures and energies here are r²SCAN's as relaxed, before the final single points, and energies count from form A. A letter stands for all of a form's copies by symmetry, and a hop may be taken either way. Up to five of the lowest forms are listed, with those on the path. Other atoms than those named may lie well off their sites. In this host, C atoms can leave their sites and bond to each other inside the vacancy of Ti, which a form's words don't show, so one that reads as the plain pair may not be.", "forms": {"A": {"r2SCAN_energy_eV": 0.0, "is": "Au on a site of Ti, with a site of C empty 2.2 Å from its own, and a host atom on another element's site. Nearest to the guest are 4 C at 2.17 to 2.29 Å."}, "B": {"r2SCAN_energy_eV": 0.77, "is": "Au on a site of Ti, with a site of C empty 2.2 Å from its own, and a host atom on another element's site. Nearest to the guest are 4 C at 2.18 to 2.30 Å."}, "C": {"r2SCAN_energy_eV": 1.18, "is": "Au on a site of Ti, with a site of C empty 2.2 Å from its own, and a host atom on another element's site. Nearest to the guest are 5 C at 2.18 to 2.40 Å."}, "D": {"r2SCAN_energy_eV": 1.45, "is": "Au on a site of Ti, with a site of C empty 2.2 Å from its own, and a host atom on another element's site. Nearest to the guest are 5 C at 2.19 to 2.38 Å."}, "E": {"r2SCAN_energy_eV": 1.54, "is": "Au on a site of Ti, with a site of C empty 2.2 Å from its own, and a host atom on another element's site. Nearest to the guest are 5 C at 2.18 to 2.40 Å."}, "F": {"r2SCAN_energy_eV": 2.09, "is": "Au on a site of Ti, with a site of C empty 2.2 Å from its own, and a host atom on another element's site. Nearest to the guest are 5 C at 2.12 to 2.29 Å."}, "G": {"r2SCAN_energy_eV": 4.76, "is": "Au on a site of Ti, with a site of Ti empty 3.1 Å from its own. Nearest to the guest are 6 C at 2.14 to 2.36 Å."}, "H": {"r2SCAN_energy_eV": 5.18, "is": "Au on a site of Ti, with a site of Ti empty 4.3 Å from its own. Nearest to the guest are 6 C at 2.11 to 2.39 Å."}}, "hops": [{"hop": 1, "between": ["C", "A"], "largest_moves": "C by 1.9 Å and C by 1.4 Å", "r2SCAN_energies_along_it_eV": [1.18, 1.66, 1.07, 0.75, 0.75, 0.8, 0.43, 0.07, -0.03]}, {"hop": 2, "between": ["H", "C"], "largest_moves": "Ti by 3.1 Å and C by 1.7 Å", "r2SCAN_energies_along_it_eV": [5.18, 5.46, 5.57, 5.71, 5.68, 5.32, 5.3, 5.41, 4.33, 2.51, 1.18]}, {"hop": 3, "between": ["A", "B"], "largest_moves": "C by 1.1 Å", "r2SCAN_energies_along_it_eV": [0.0, 0.49, 0.94, 0.79, 0.82, 0.82, 0.77]}, {"hop": 4, "between": ["B", "F"], "largest_moves": "C by 1.4 Å", "r2SCAN_energies_along_it_eV": [0.77, 1.46, 2.98, 2.34, 2.48, 2.11]}, {"hop": 5, "between": ["G", "F"], "largest_moves": "Au by 3.1 Å and C by 2.6 Å", "r2SCAN_energies_along_it_eV": [4.76, 5.13, 6.4, 5.59, 4.9, 5.26, 4.07, 2.11, 2.45, 2.35, 2.09], "is_the_highest": true}, {"hop": 6, "between": ["F", "G"], "largest_moves": "C by 2.4 Å", "r2SCAN_energies_along_it_eV": [2.11, 2.48, 2.45, 2.3, 3.7, 4.24, 4.47, 4.98, 5.32, 4.76]}], "a_sequence_of_hops_that_repeats": [1, 2, 2, 1, 3, 4, 5, 6, 4, 3], "at_the_highest_saddle": "Nearest to the guest are 2 C at 2.04 Å."}, "r2SCAN_as_relaxed_by_sites_in_the_supercell_eV": {"128": 6.4}, "structures": {"about": "The cells are the host's r²SCAN ones. The atoms are those within 4.5 Å of the guest, in Å from it, as r²SCAN relaxed them. The saddle needn't lie beside the lowest form.", "space_group": "Fm-3m (225)", "conventional_cell_ang": [[4.328, 0.0, 0.0], [0.0, 4.328, 0.0], [0.0, 0.0, 4.328]], "supercell_ang": [[0.0, 8.655, 8.655], [8.655, 0.0, 8.655], [8.655, 8.655, 0.0]], "lowest_form": ["Au 0.00 0.00 0.00", "C 0.00 0.01 -2.17", "C 0.00 0.01 2.17", "C -0.03 -2.29 0.00", "C -2.29 -0.02 0.00", "Ti -0.03 -2.21 2.14", "Ti -2.21 -0.03 -2.14", "Ti -0.03 -2.21 -2.15", "Ti -2.22 -0.03 2.14", "Ti 2.11 -0.04 -2.25", "Ti -0.04 2.11 2.25", "Ti 2.13 -0.06 2.25", "Ti -0.06 2.13 -2.25", "Ti -2.20 -2.20 0.00", "Ti 2.10 -2.33 0.00", "Ti -2.33 2.11 0.00", "C 2.09 2.80 -0.58", "C 2.80 2.11 0.58", "C 2.18 2.08 1.90", "C 2.08 2.19 -1.90", "C 2.11 -2.18 -2.14", "C 2.11 -2.19 2.14", "C -2.19 2.11 2.14", "C -2.19 2.12 -2.14", "C -2.19 -2.19 -2.15", "C -2.19 -2.19 2.15", "Ti -0.06 -0.05 4.31", "Ti -0.05 -0.05 -4.32", "Ti -0.05 -4.40 0.00", "Ti -4.40 -0.05 0.00", "Ti 4.41 -0.07 0.02", "Ti -0.07 4.41 -0.02"], "highest_saddle": ["Au 0.00 0.00 0.00", "C 0.79 -0.80 1.70", "C 0.79 -0.80 -1.70", "Ti -0.51 0.51 2.46", "Ti -0.51 0.51 -2.46", "Ti -0.31 2.61 0.00", "Ti -2.61 0.30 0.00", "C 1.76 0.10 2.17", "C -0.11 -1.76 -2.17", "C 1.75 0.10 -2.18", "C -0.11 -1.76 2.18", "C 1.81 2.52 0.00", "C -2.52 -1.81 0.00", "C -0.32 2.51 -2.18", "C -0.32 2.50 2.18", "C -2.51 0.31 2.18", "C -2.51 0.31 -2.18", "C -2.48 2.47 0.00", "Ti 1.84 2.47 -2.11", "Ti -2.48 -1.84 2.11", "Ti 1.84 2.47 2.11", "Ti -2.47 -1.84 -2.11", "Ti 2.08 -2.08 2.44", "Ti 2.08 -2.08 -2.44", "C 4.08 0.22 0.00", "C -0.23 -4.08 0.00", "Ti -2.50 2.50 2.18", "Ti -2.50 2.50 -2.18", "C -0.32 0.32 4.42", "C -0.32 0.32 -4.42"]}, "notes_on_the_results": {"doubts": ["The search reached its limit of time before it had tried every likely hop, so a lower path is likelier than usual."]}, "warnings_in_any_run_including_those_set_aside": {"cutoff_below_recommended": "The cutoff of 420 eV is below the recommended 500 eV.", "neb_end_point": "The last end point is at least 0.008 eV higher than another geometry on the same side of the energy maximum, so the barrier from this end point is underestimated.", "neb_electronic_states": "The barrier may be based on energies from two different electronic states.", "barrier_in_doubt": "The path is highest at an end point, so it has no barrier, to the accuracy of force_tolerance."}, "run_times": ["a stretch of the search, which is many r²SCAN relaxations and elastic bands, in our DFT code, 12 runs (127 atoms): 829 to 7,999 s each on 16 vCPUs (AMD EPYC, Intel Xeon).", "r²SCAN single point, at the higher cutoff and on the finer mesh, in our DFT code, 2 runs (127 atoms): 312 to 379 s each on 16 vCPUs (AMD EPYC)."]}